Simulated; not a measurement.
{"formula": "Nb3Ge", "space_group": "Pm-3n", "property": "sound speeds, the Debye temperature, and rough estimates of the thermal conductivity", "method": {"name": "Christoffel's equation for sound, starting from the crystal as relaxed in AM05", "program": "VASP 6.6.1", "run_in": "AM05", "by_quantity": ["Debye temperature, longitudinal speed of sound, transverse speed of sound: AM05, from the elastic constants"], "in_general": "The elastic constants, from strained cells in the ground state's own method, give the speeds and the Debye temperature. Cahill's model gives the conductivity of a glass, and Slack's formula a rough one for the crystal, with no scattering calculated and the anharmonicity guessed from Poisson's ratio. In our test on 51 measured crystals, with r²SCAN's elastic constants, Slack's was typically off by a factor of 2.6, either way. The ground state's own program gives the stresses. Our own scripts fit the elastic constants to them, and apply the published formulas."}, "structure": {"cell": {"a": 5.097}, "sites": [["Nb", "6c", 0.25, 0, 0.5], ["Ge", "2a", 0, 0, 0]], "relaxed_in": "AM05", "starting_structure": "a calculated one from the Materials Project"}, "values": {"longitudinal_sound_speed_of_a_polycrystal_in_km/s": 5.65, "shear_sound_speed_of_a_polycrystal_in_km/s": 2.79, "Debye_mean_of_the_sound_speeds_in_km/s": 3.13, "highest_sound_speed_in_any_direction_in_km/s": 5.67, "lowest_sound_speed_in_any_direction_in_km/s": 2.77, "acoustic_impedance_of_a_polycrystal_in_MRayl": 49.7, "Debye_temperature_from_the_elastic_constants_in_K": 366, "least_lattice_thermal_conductivity_at_300_K_by_Cahill's_model_in_W/(m_K)": 0.86, "lattice_thermal_conductivity_at_300_K_by_Slack's_formula_in_W/(m_K)": null}, "notes_on_the_results": {"notes": ["Sound, from the elastic constants by VASP's AM05: in a polycrystal 5.65 km/s lengthwise and 2.79 in shear, from a bulk modulus of 189 GPa, a shear modulus of 68.7 GPa and a density of 8.81 g/cm³. Its acoustic impedance is 49.7 MRayl.", "The three waves' speeds in km/s are 5.67, 2.77 and 2.77 along a. Over all directions they range from 2.77 to 5.67.", "Debye temperature: 366 K, from a mean speed of 3.13 km/s, which is over the single crystal's directions and weights the slowest waves most.", "Cahill's model gives 0.86 W/(m K) at 300 K for the conductivity that its lattice would have as a glass, which is roughly the least that it could have.", "In AM05 it is a metal, whose electrons carry and scatter heat, so Slack's estimate is left out."]}, "run_times": {"this_calculation": ["The learned potential PET-OMat, finite-difference Hessian to precondition DFT's relaxation, 2 runs (8 atoms): 8 to 10 s each on 4 vCPUs (AMD EPYC).", "VASP, AM05 relaxation in a fixed cell for the elastic constants, 2 runs (8 atoms, 13×13×13 k-mesh, 8 steps): 41 to 52 min each on 16 vCPUs.", "Together these used 25 vCPU-hours."]}}